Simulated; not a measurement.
{"formula": "SmAuGe", "space_group": "P6_3mc", "property": "plasma frequency and Fermi velocity", "method": {"name": "r²SCAN", "program": "Our DFT code and BoltzTraP2 26.3.1", "known_error": "In our tests on 28 metals, its plasma frequencies missed the measured ones by 13% in the median and were mostly too high, most of all in the magnets Fe and FeSn, at 1.7 and 2.6 times the measured."}, "notes": ["BoltzTraP2 interpolated the bands from 336 irreducible k-points. The sums over the Fermi surface are at 300 K, without spin–orbit coupling. The plasma frequency is Drude's, unscreened. All electrons are taken to have one mean free path λ, which isn't calculated. Correlations that make electrons heavier are left out.", "The remaining notes are on the crystal's structure and ground state.", "Sm is calculated as trivalent, with its 4f electrons held in the core, so their moment and levels are left out. Its PAW file is pslibrary's, regenerated with an added f projector that was set by agreement with VASP.", "The ground state's values with spin–orbit coupling are our DFT code's without it, plus the changes that VASP finds in r²SCAN, since our DFT code can't add it with our PAW files that hold 4f electrons in the core."], "caution": "The crystal's structure or ground state is in some doubt; see the notes after the results.", "values": {"plasma_frequency_eV": 1.61, "rms_fermi_velocity_1e5_m_per_s": 2.92, "resistivity_times_mean_free_path_1e-16_ohm_m2": 80.1, "lowest_plasma_frequency_eV": 1.14, "highest_plasma_frequency_eV": 1.8, "resistivity_times_mean_free_path_along_best_axis_1e-16_ohm_m2": 67.5, "resistivity_times_mean_free_path_along_worst_axis_1e-16_ohm_m2": 128}, "structure": {"cell": {"a": 4.435, "c": 7.713}, "sites": [["Sm", "2a", 0, 0, 0], ["Au", "2b", "1/3", "2/3", 0.2269], ["Ge", "2b", "1/3", "2/3", 0.7843]], "relaxed_in": "r²SCAN", "starting_structure": "a calculated one from the Materials Project"}, "ground_state": {"method": "r²SCAN", "program": "our DFT code", "energy_above_hull_meV_per_atom": 0, "magnetic_order_without_4f_moments": "none"}, "notes_on_the_results": {"notes": ["The plasma frequency is 1.80 eV in the ab plane and 1.14 along c, with a root mean square of 1.61. On their own k-mesh, these sums have 0.25 states per eV and atom at the Fermi level.", "The resistivity times λ is 67.5 × 10⁻¹⁶ Ω m² in the ab plane and 128 along c, with a harmonic mean of 80.1.", "The remaining notes are on the crystal's structure and ground state.", "Learned potentials relaxed some other structures of this formula and put them higher, and DFT didn't calculate them, so one may still be lower."]}, "run_times": {"this_property": ["Our DFT code, r²SCAN single point with band energies, 2 runs (6 atoms, 405 k-points): 17 s (bands at 64 k-points) and 18 s (bands at 135 k-points) on 4 vCPUs (AMD EPYC).", "Our DFT code, r²SCAN single point with band energies, 3 runs (6 atoms, 405 k-points): from 12 s (bands at 336 k-points) to 17 s (bands at 320 k-points) on 16 vCPUs (AMD EPYC), summing to 42 s.", "BoltzTraP2, band interpolation and Boltzmann transport, 3 runs (6 atoms): from 4 s (5 bands, 135 irreducible k-points) to 6 s (6 bands, 336 irreducible k-points) on 4 vCPUs (AMD EPYC), summing to 15 s.", "Together these used 15 vCPU-minutes."]}}